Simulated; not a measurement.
{"formula": "ZrTi2In4", "space_group": "I4/mmm", "property": "Bader charges", "method": {"name": "r²SCAN, with Bader's analysis of the density", "program": "our DFT code", "known_error": "In our tests on over 100 crystals, our DFT code's and VASP's mean charges of an element differed by 0.01 e in the median, and by about 0.3 e at most, in perchlorates, where our DFT code's match a calculation with all the electrons."}, "notes": ["A Bader charge is not an oxidation state: in a salt it's usually smaller, and in an alloy it also counts how the atoms share the space.", "Our own script averages the atoms' charges, and gives any maximum of the density on a bond between two like atoms of a non-metal or metalloid to those atoms.", "Electrons between the atoms, as in an electride, count as an atom's unless the density has a maximum there."], "caution": "The crystal's structure or ground state is in some doubt; see the notes after the results.", "values": {"mean_charges_e": {"Zr": 1.26, "Ti": 0.98, "In": -0.81}, "mean_basin_volumes_Å3": {"Zr": 18.8, "Ti": 13.3, "In": 25.1}}, "structure": {"cell": {"a": 7.105, "c": 5.779}, "sites": [["Zr", "2a", 0, 0, 0], ["Ti", "4d", 0, 0.5, 0.25], ["In", "8h", 0.2979, 0.2979, 0]], "relaxed_in": "r²SCAN", "starting_structure": "a calculated one from the Alexandria database"}, "ground_state": {"method": "r²SCAN", "program": "our DFT code", "energy_above_hull_meV_per_atom": 70, "magnetic_order": "ferromagnetic", "kind_of_order_is_decided_in_this_method": false}, "notes_on_the_results": {"notes": ["The remaining notes are on the crystal's structure and ground state.", "The magnetic order is undecided, since the lowest states are too close to rank with confidence. DFT often gives a metal weak moments that the real one lacks, so this one's may not be real."]}, "run_times": {"this_property": ["Our DFT code, r²SCAN single point with Bader charges (7 atoms, 768 k-points, spin-polarised): 1.7 min on 4 vCPUs (AMD EPYC)."]}}